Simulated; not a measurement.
{"formula": "Rb2Pa(PO4)2", "space_group": "P-3", "property": "refractive index and optical absorption", "method": {"name": "r²SCAN by independent particles, moved to HSE06's gap, without excitons, local fields, phonons or spin–orbit coupling", "program": "dft", "known_error": "We have no test on magnets, and in our tests on 54 other crystals with direct gaps over 1.2 eV, it missed the refractive index measured below the gap by 3% on average."}, "notes": ["Spin–orbit coupling, which is left out, splits a partly filled f shell, and may change the gap and this spectrum markedly.", "The onsets share the error of HSE06's gap. We have no test on such magnets, and in our tests on four magnetic dioxides of actinides HSE06 missed the measured gap by 0.3 eV on average.", "The remaining notes are on the crystal's structure and ground state.", "Few compounds of Pa have been made, so a missing competing phase is likelier than usual.", "A partly filled 5f shell has several states in r²SCAN, and a calculation can end in one that is up to 0.1 eV per atom above the lowest, with another gap and another ranking of the magnetic orders.", "r²SCAN puts the filled 5f levels of protactinium too high and the empty ones too low, so the real gap may be much wider than r²SCAN's, as it was by 1.5 to 2 eV in our tests of three dioxides.", "With spin–orbit coupling a gap in r²SCAN is usually too narrow, so it needn't be nearer the real one than the gap without.", "r²SCAN can choose the wrong magnetic order, or give one to a crystal that really has none."], "caution": "Some of these results are doubtful; see the notes after them.", "values": {"refractive_index_at_long_wavelengths": 1.57, "electronic_permittivity": 2.46, "refractive_index_at_589_nm": 1.58, "birefringence_at_long_wavelengths": 0.003, "birefringence_at_589_nm": 0.003, "abbe_number": 58, "onset_of_direct_absorption_at_1_per_μm_eV": 5.0, "onset_above_band_gap_eV": 1.84, "onset_of_direct_absorption_at_10_per_μm_eV": 5.14, "direct_absorption_at_589_nm_per_μm": 0, "efficiency_of_an_ideal_solar_cell_0.5_μm_thick_by_direct_absorption_percent": 0.2}, "structure": {"cell": {"a": 5.409, "c": 9.566}, "sites": [["Rb", "2d", "1/3", "2/3", 0.352], ["Pa", "1a", 0, 0, 0], ["P", "2d", "1/3", "2/3", 0.8014], ["O", "2d", "1/3", "2/3", 0.6434], ["O", "6g", 0.0955, 0.3756, 0.8588]], "relaxed_in": "r²SCAN", "starting_structure": "a guess, made by putting other elements into another crystal's structure, and relaxing or resizing it with learned potentials"}, "ground_state": {"method": "r²SCAN", "program": "dft", "energy_above_hull_meV_per_atom": 0, "magnetic_order": "ferromagnetic", "kind_of_order_is_decided_in_this_method": false}, "notes_on_the_results": {"notes": ["Every transition is moved up by 1.59 eV, which makes the least direct gap 3.16 eV, as in HSE06. That is also its band gap.", "The transition across r²SCAN's least direct gap, at L, is forbidden or nearly so: its Kane energy 2|p|²/m is under 0.01 eV. No transition at that point up to 3.0 eV higher has a mean Kane energy of 1 eV.", "Direct absorption that is under 1 per μm, but can still matter in a thick piece, begins at the least direct gap of 3.16 eV.", "Some polarisation reaches 1 per μm at 4.64 eV, but from 4.75 to 4.99 eV none does, and only at 5.04 eV do they all. By axis, it is first reached at 4.99 eV across c and 4.64 eV along c. In between, the strongest absorption falls back to 0.00 per μm, at 4.87 eV.", "Up to 10 eV, the mean ε₂, smoothed by 0.1 eV, has peaks of 0.46 at 5.2 eV, 1.1 at 7.2 eV, 1.1 at 7.7 eV and 2.0 at 9.3 eV.", "Sunlight (AM1.5G) offers 1.2 mA/cm² above the band gap of 3.16 eV, of which a film 500 nm thick on a mirror, with no reflection at its front, absorbs 0.1. With only the radiative loss of a perfect absorber with that gap, a film's efficiency would be 0.2%. That is as uncertain as the absorption near the edge.", "The shift exceeds the gap that it corrects, so the strength of the absorption near the edge is uncertain. Where that absorption is strong, the index is uncertain too, even at long wavelengths. In a magnet one shift for all transitions is crude, and those within an ion's own shell, which colour many such crystals, are missing. With Pa, spin–orbit coupling could lower the edge by anything from almost nothing to about 1.2 eV, and no value from this spectrum is corrected for that. If p, d or f levels of Pa form a band edge, spin–orbit coupling mixes them, which can brighten a weak or forbidden transition, though not one that parity forbids, and can shrink the spread between polarisations. r²SCAN misplaces the f levels of Pa, so the transitions from or to them are unreliable.", "A weaker band lies below the main absorption, and the onset at 1 per μm may be either's.", "The remaining notes are on the crystal's structure and ground state.", "The ground state's moments on protactinium are the spins alone, without the orbital moments that spin–orbit coupling brings. The real moments on protactinium, and their order, may be quite different, or they may vanish.", "The magnetic order is undecided, since the lowest states are too close to rank with confidence."]}, "run_times": {"this_property": ["HSE06 single point with band energies, 2 runs (13 atoms, 36 k-points, bands at 3 k-points, spin-polarised): 83 s to 1.7 min each on 16 vCPUs (AMD EPYC).", "PBEsol+U single point, 2 runs (13 atoms, 12 k-points, spin-polarised): 6 to 8 s each on 4 vCPUs (Intel Xeon).", "PBEsol+U search for the lowest filling of the orbitals (13 atoms, 12 k-points, spin-polarised, light settings): 7 s on 4 vCPUs (Intel Xeon).", "r²SCAN single point with independent-particle optics, 2 runs (13 atoms, 196 k-points, spin-polarised): 20 s (1 k-point for the optics, 33 empty bands) and 3.3 min (60 empty bands, k·p interpolation between the k-points) on 16 vCPUs.", "Together these used 1.8 vCPU-hours."]}}